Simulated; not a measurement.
{"formula": "InVSbO6", "space_group": "C2/c", "property": "band gap", "method": {"name": "HSE06, without phonons or spin–orbit coupling, but for the values that name the coupling", "program": "dft", "known_error": "In our tests on seven magnetic oxides of Ti or V, HSE06's gap was 0.9 to 2.2 eV wider than the measured one."}, "notes": ["The least direct gap is taken within one spin.", "HSE06's band edges were sought on its k-mesh, at points where the ground state's bands lie at or near their edges, and where its own levels pointed to a narrower gap. So a place that symmetry doesn't fix is usually taken from those bands, and is only rough.", "Excitations within a partly filled d shell can absorb light far below this gap.", "That is with the moments along c, and is only an estimate, since a magnet's band edges may be other states in the two methods.", "Coordinates of k are in the reciprocal axes of the conventional cell.", "The remaining notes are on the crystal's structure and ground state.", "r²SCAN+U can choose the wrong magnetic order, or give one to a crystal that really has none.", "A U can give moments to a compound with one d electron that really has none, as it does the metal SrVO₃, and VO₂, whose ions really pair.", "With a U, an order of the d orbitals can distort a crystal far more than it really does."], "caution": "The crystal's structure or ground state is in some doubt; see the notes after the results.", "structure": {"cell": {"a": 5.045, "b": 8.99, "c": 9.161, "beta": 90.78}, "sites": [["In", "4a", 0, 0, 0], ["V", "4e", 0, 0.3369, 0.25], ["Sb", "4e", 0, 0.6628, 0.25], ["O", "8f", 0.144, 0.4945, 0.1349], ["O", "8f", 0.1727, 0.1744, 0.1332], ["O", "8f", 0.1871, 0.1798, 0.6366]], "relaxed_in": "r²SCAN+U (U = 1 eV on V)", "starting_structure": "a calculated one from the Alexandria database"}, "values": {"band_gap_eV": 2.67, "gap_type": "indirect", "valence_top_at": "near k = (0.61, 0, −0.09)", "conduction_bottom_at": "zone-boundary point k = (0.5, 0.5, −0.5)", "least_direct_gap_eV": 2.77, "least_direct_gap_at": "near k = (0.54, 0, −0.3)", "band_gap_with_spin_orbit_eV": 2.67, "sizes_of_the_largest_moments_within_atomic_spheres_μB": {"V": 0.8}}, "ground_state": {"method": "r²SCAN+U", "program": "dft", "energy_above_hull_meV_per_atom": 52, "band_gap_eV": 1.1, "band_gap_with_spin_orbit_eV": 1.1, "magnetic_order": "ferromagnetic", "kind_of_order_is_decided_in_this_method": false}, "notes_on_the_results": {"notes": ["Both edges belong to the majority spin.", "Spin–orbit coupling doesn't change the gap in r²SCAN+U on this structure, and so is taken not to change HSE06's.", "The remaining notes are on the crystal's structure and ground state.", "The crystal's relaxation began in space group P-31c with 18 atoms in the primitive cell, and didn't keep that symmetry.", "The magnetic order is undecided, since the lowest states are too close to rank with confidence.", "The gap depends on the order: in r²SCAN+U and on the same k-points, another state, with opposed spins and no net moment, has a gap that is 0.10 eV wider."]}, "run_times": {"this_property": ["HSE06 single point with band energies (18 atoms, 32 k-points, bands at 5 k-points, spin-polarised): 55 s on 16 vCPUs (AMD EPYC)."]}}